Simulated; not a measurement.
{"subject": "Diffusion of one Cu adatom at a B step (with a triangular microfacet), with Mn in every second site of its edge, of Cu(111)", "series": ["Cu adatoms at a B step (with a triangular microfacet) of Cu(111), with a solute in its edge, in which the solute changes"], "substrate": "The cell has Cu₉₄Mn₂ and one adatom, in 10.08 × 11.82 Å at 90°, and is 24.2 Å high. It was cut from the fcc crystal (a = 3.564 Å in PBEsol), with close-packed rows along x, and its lowest 48 atoms are held. The slab is the vicinal (3 3 2) face, whose straight steps have no kinks and lie only five or six rows apart. The added element's arrangement is a chosen model, and wasn't compared with others, such as mixed, clustered or misfitted ones. In PBEsol the slab's moments of over 0.3 μB are of both signs. The clean slab was relaxed in each semilocal method, also from one random shake, which found nothing lower by over 0.02 eV. No other reconstruction was tried, whatever the real face does.", "method": {"PBEsol": "Plane-wave PAW in the DFT code, with a cutoff of 420 eV (the middle of a smooth one), 3 × 3 k-points centred on Γ, Gaussian smearing of 0.15 eV extrapolated to zero, and a dipole correction. Spin is collinear, with a free moment. Each site and saddle is converged to 0.03 eV/Å on DFT's own forces, and each saddle's DFT curvature along its path is negative or nearly zero, unless a doubt says otherwise. Forces had an SCF tolerance of 1e-6 eV an atom, which is looser than the default. Each energy had the default, and the program's search for lower electronic states. In a magnetic slab that search keeps the order of the slab's moments.", "r²SCAN+rVV10": "Converged in the same way at its own lattice constant (-0.1%), with a cutoff of 510 eV. Its points began at PBEsol's, and it had no search of its own for other sites or paths.", "RPBE": "Converged in the same way at its own lattice constant (+3.1%), with a cutoff of 420 eV. Its points began at PBEsol's, and it had no search of its own for other sites or paths.", "search": "The learned potential PET-OMat-S v1.0.0, corrected to this case's 60 PBEsol points, proposed the structures. From 35 unlike places it found 16 sites and traced 15 paths between sites, and 5 exchanges with one surface atom, of which DFT followed the lowest if it came within about 0.6 eV of the hops. Every energy here is DFT's, but which sites a saddle joins, and the stability of each point in other directions, rest on that corrected potential.", "left_out": "The energies have no zero-point or thermal part, and no spin–orbit coupling. The cell is neutral, and the surface has no defects but those named."}, "known_errors": ["Against 5 measured barriers along steps, r²SCAN+rVV10's median error is 35% (0.27 eV), and against 10 measured Ehrlich–Schwoebel barriers it is 0.15 eV (120% of their mean size), with 0.68 eV the worst. PBEsol's are 39% and 136%, and RPBE's 30% and 98%. Always guessing the median measured value would err by 18% and 0.05 eV (44%), so both miss our marks. It was noticed afterwards that one measured descent probably counts from a trap at the step's brink. Counted so, r²SCAN+rVV10's median error falls to 0.10 eV (85%), which still misses. Real steps have kinks, at which descent can be easier. On flat faces, mostly of metals, r²SCAN+rVV10's barriers have a median error of 26% against 87 measurements, which misses our mark of 20%.", "Against 26 measured adsorption energies of metal atoms, nearly all on metals, r²SCAN+rVV10's median error is 26% (0.53 eV; always guessing the measured median gives 15%), and it binds too strongly in 21. That misses our mark of 10%.", "A harder search from other starts, begun on another potential, was made for 7 random cases of this sort (1 slower one had not ended, and may do worse). It changed none of 27 barriers by over 0.03 eV, and 1 more had a value in only one of the searches. Rearranged structures are only met by chance, and it met one over 0.1 eV below the usual search's lowest in none of those cases.", "In 4 random cases at steps, one more layer with a finer k-mesh and more vacuum changed barriers by a mean of 0.02 eV (4% of their mean size) and at most 0.05 eV, and adsorption energies by a mean of 0.01 eV (1% or less of their mean size) and at most 0.01 eV. It changed one case's Ehrlich–Schwoebel barriers by more, from +0.09 to -0.06 eV by a hop, and from -0.07 to -0.16 by exchange. Wider terraces weren't tried. "], "meanings": "An adsorption energy is from the clean slab and the free atom, and is negative where the atom binds. The terrace's hop runs along the step, between the first and second rows behind the edge's own. A barrier for descending counts from the lowest site at the brink, or from the terrace's if the brink has none. An Ehrlich–Schwoebel barrier is the descent's saddle less that of the terrace's hop. In an exchange the adatom takes the place of an atom of the edge, and pushes it out to the step's foot. Exchange on the terrace and along the foot isn't covered, though on some (100) faces it is the terrace's easier move.", "energies_eV": {"barrier for hopping on the terrace": {"PBEsol": 0.088, "r²SCAN+rVV10": 0.079, "RPBE": 0.084}, "barrier for hopping along the step's foot": {"PBEsol": 0.495, "r²SCAN+rVV10": 0.555, "RPBE": 0.422}, "barrier for descending by a hop": {"PBEsol": 0.598, "r²SCAN+rVV10": 0.67, "RPBE": 0.423}, "Ehrlich–Schwoebel barrier, by a hop": {"PBEsol": 0.418, "r²SCAN+rVV10": 0.474, "RPBE": 0.243}, "barrier for descending by exchange": {"PBEsol": 0.11, "r²SCAN+rVV10": 0.121, "RPBE": 0.101}, "Ehrlich–Schwoebel barrier, by exchange": {"PBEsol": -0.069, "r²SCAN+rVV10": -0.075, "RPBE": -0.079}, "energy at the step's foot, from the terrace": {"PBEsol": -0.654, "r²SCAN+rVV10": -0.639, "RPBE": -0.488}, "adsorption energy at the step's foot": {"PBEsol": -3.781, "r²SCAN+rVV10": -3.816, "RPBE": -2.841}}, "agreement_between_methods": ["The barrier for hopping along the step's foot spans 0.133 eV among these 3 methods, or 27% of their mean size.", "The adsorption energy at the step's foot spans 0.975 eV among these 3 methods, or 28% of their mean size.", "Of descent by a hop and descent by exchange, descent by exchange is lower in PBEsol, r²SCAN+rVV10 and RPBE.", "They agree on the sign of each energy that more than one of them gives."], "rates_per_second": {"about": "At 25, 100, 250 and 400 °C, for crossing one copy of that saddle from the site that its barrier counts from, by transition-state theory with no tunnelling or recrossing. Every method takes PBEsol's prefactors, which treat the adatom alone, on a held slab, as a quantum harmonic oscillator. The prefactors haven't been checked against measurements, and an error of 0.1 eV in a barrier changes a rate 49-fold at 25 °C and 5.6-fold at 400 °C.", "hopping on the terrace": {"prefactor": "1.9e12, 1.9e12, 1.9e12, 1.9e12 (from vibrations of 2.3, 3.1 and 5.8 THz at the site, and 3.7 and 5.9 THz across the saddle)", "note": "The barrier is under 3 kT from 100 °C in PBEsol, r²SCAN+rVV10 and RPBE. The motion is then no longer by separate hops, and the rate is only a scale.", "PBEsol": "6.0e10, 1.2e11, 2.6e11, 4.1e11", "r²SCAN+rVV10": "8.6e10, 1.6e11, 3.2e11, 4.8e11", "RPBE": "7.1e10, 1.4e11, 2.9e11, 4.4e11", "fastest_over_slowest": "1.4, 1.3, 1.2, 1.2"}, "hopping along the step's foot": {"prefactor": "2.5e12, 2.5e12, 2.5e12, 2.5e12 (from vibrations of 2.8, 4.5 and 5.1 THz at the site, and 4.5 and 5.6 THz across the saddle)", "PBEsol": "1.1e4, 5.2e5, 4.3e7, 4.9e8", "r²SCAN+rVV10": "1.0e3, 8.0e4, 1.1e7, 1.8e8", "RPBE": "1.9e5, 5.0e6, 2.2e8, 1.7e9", "fastest_over_slowest": "1.8e2, 63, 19, 9.9"}, "descending by a hop": {"prefactor": "2.5e12, 2.5e12, 2.5e12, 2.5e12 (from vibrations of 2.3, 3.0 and 5.8 THz at the site, and 3.0 and 5.5 THz across the saddle)", "PBEsol": "1.9e2, 2.1e4, 4.3e6, 8.2e7", "r²SCAN+rVV10": "1.2e1, 2.2e3, 8.6e5, 2.4e7", "RPBE": "1.8e5, 4.8e6, 2.1e8, 1.7e9", "fastest_over_slowest": "1.5e4, 2.2e3, 2.4e2, 71"}, "descending by exchange": {"prefactor": "1.9e12, 1.9e12, 1.9e12, 1.9e12 (assumed to be that for hopping on the terrace, so these rates may be tenfold off or more)", "note": "The barrier is under 3 kT from 250 °C in PBEsol, r²SCAN+rVV10 and RPBE. The motion is then no longer by separate hops, and the rate is only a scale.", "PBEsol": "2.6e10, 6.1e10, 1.6e11, 2.8e11", "r²SCAN+rVV10": "1.7e10, 4.3e10, 1.3e11, 2.3e11", "RPBE": "3.6e10, 8.0e10, 2.0e11, 3.3e11", "fastest_over_slowest": "2.2, 1.9, 1.6, 1.4"}}, "sites_and_saddles_in_PBEsol": {"terrace site": {"nearest_neighbours_A": "2 Cu at 2.33, 1 Cu at 2.40", "distance_beyond_the_edge's_row_A": -2.68, "height_over_the_edge's_row_A": 1.91, "most_displaced_atom_of_the_slab": "Mn, by 0.07 Å", "adatom's_Bader_charge_e": 0.01, "adatom's_Hirshfeld_moment_muB_along_the_top_layer's": 0.01, "change_in_the_work_function_eV": -0.25, "atoms_around_the_adatom_A": "Cu 0.00 0.00 0.00; Cu -1.31 0.89 -1.71; Cu 1.31 0.89 -1.71; Cu 0.00 -1.26 -2.04; Mn 0.00 3.01 -1.20; Cu -2.52 -1.26 -2.04; Cu 2.52 -1.26 -2.04; Cu 0.00 2.02 -3.57; Cu -1.25 -0.17 -3.94; Cu 1.26 -0.17 -3.94; Cu -2.53 2.99 -1.41; Cu 2.53 2.99 -1.41"}, "saddle on the terrace": {"energy_over_the_terrace_site_eV": 0.088, "nearest_neighbours_A": "1 Cu at 2.28, 1 Cu at 2.29, 1 Cu at 2.66", "distance_beyond_the_edge's_row_A": -3.2, "height_over_the_edge's_row_A": 1.89, "most_displaced_atom_of_the_slab": "Cu, by 0.13 Å", "adatom's_Bader_charge_e": 0.03, "adatom's_Hirshfeld_moment_muB_along_the_top_layer's": 0.0, "change_in_the_work_function_eV": -0.25, "adatom's_rough_share_of_the_motion_along_the_path": 0.97, "atoms_around_the_adatom_A": "Cu 0.00 0.00 0.00; Cu -0.62 1.48 -1.63; Cu 0.73 -0.80 -2.02; Cu -1.78 -0.73 -1.85; Cu 1.89 1.34 -1.47; Cu -0.56 -2.88 -2.31; Cu -3.11 1.40 -1.55; Cu 0.68 3.51 -1.30; Cu 3.23 -0.75 -1.94; Cu -0.56 0.35 -3.84"}, "site at the brink": {"energy_over_the_terrace_site_eV": -0.091, "nearest_neighbours_A": "1 Cu at 2.30, 1 Cu at 2.37, 1 Cu at 2.38", "distance_beyond_the_edge's_row_A": -1.18, "height_over_the_edge's_row_A": 1.87, "most_displaced_atom_of_the_slab": "Cu, by 0.10 Å", "adatom's_Bader_charge_e": -0.02, "adatom's_Hirshfeld_moment_muB_along_the_top_layer's": 0.0, "change_in_the_work_function_eV": -0.23, "atoms_around_the_adatom_A": "Cu 0.00 0.00 0.00; Cu -0.02 1.58 -1.68; Cu 1.26 -0.63 -1.91; Cu -1.30 -0.63 -1.90; Mn 2.47 1.56 -1.42; Mn -2.52 1.57 -1.42; Cu -0.02 -2.75 -2.27; Cu -0.02 0.51 -3.84"}, "saddle of the descent by a hop": {"energy_over_the_terrace_site_eV": 0.507, "nearest_neighbours_A": "1 Cu at 2.28, 1 Mn at 2.40", "distance_beyond_the_edge's_row_A": 1.14, "height_over_the_edge's_row_A": 1.72, "most_displaced_atom_of_the_slab": "Mn, by 0.02 Å", "adatom's_Bader_charge_e": -0.11, "adatom's_Hirshfeld_moment_muB_along_the_top_layer's": 0.12, "change_in_the_work_function_eV": -0.14, "adatom's_rough_share_of_the_motion_along_the_path": 0.99, "atoms_around_the_adatom_A": "Cu 0.00 0.00 0.00; Cu -0.98 -0.83 -1.89; Mn 1.56 -0.70 -1.69; Cu 0.30 -2.92 -2.16; Cu 0.30 0.40 -3.63; Mn -3.47 -0.71 -1.71"}, "saddle of the descent by exchange": {"energy_over_the_terrace_site_eV": 0.019, "nearest_neighbours_A": "1 Cu at 2.28, 2 Cu at 2.38", "distance_beyond_the_edge's_row_A": -0.83, "height_over_the_edge's_row_A": 1.64, "most_displaced_atom_of_the_slab": "Cu, by 0.66 Å", "adatom's_Bader_charge_e": -0.09, "adatom's_Hirshfeld_moment_muB_along_the_top_layer's": 0.0, "change_in_the_work_function_eV": -0.11, "adatom's_rough_share_of_the_motion_along_the_path": 0.21, "atoms_around_the_adatom_A": "Cu 0.00 0.00 0.00; Cu 0.00 1.77 -1.44; Cu 1.26 -1.02 -1.73; Cu -1.27 -1.02 -1.73; Mn 2.43 1.17 -1.27; Mn -2.44 1.18 -1.27; Cu 0.00 0.19 -3.58; Cu 0.00 -3.14 -2.12"}, "site at the step's foot": {"energy_over_the_terrace_site_eV": -0.654, "nearest_neighbours_A": "1 Cu at 2.37, 1 Cu at 2.39, 1 Cu at 2.43, 1 Cu at 2.49, 1 Mn at 2.55", "distance_beyond_the_edge's_row_A": 2.21, "height_over_the_edge's_row_A": -0.03, "most_displaced_atom_of_the_slab": "Cu, by 0.08 Å", "adatom's_Bader_charge_e": -0.07, "adatom's_Hirshfeld_moment_muB_along_the_top_layer's": 0.08, "change_in_the_work_function_eV": 0.0, "atoms_around_the_adatom_A": "Cu 0.00 0.00 0.00; Cu 0.20 -1.00 -2.14; Cu -1.10 1.19 -1.75; Cu -1.05 -2.17 -0.30; Cu 1.44 1.15 -1.67; Mn 1.46 -2.08 -0.14; Cu -2.33 -0.96 -2.07; Cu 0.19 3.28 -1.34; Cu 2.72 -0.97 -2.08; Mn -3.58 -2.08 -0.16; Cu -3.60 1.16 -1.72; Cu -1.07 0.06 -4.02; Cu -1.07 -3.17 -2.52"}, "saddle along the step's foot": {"energy_over_the_terrace_site_eV": -0.16, "nearest_neighbours_A": "1 Cu at 2.27, 1 Mn at 2.35, 2 Cu at 2.55", "distance_beyond_the_edge's_row_A": 2.22, "height_over_the_edge's_row_A": -0.03, "most_displaced_atom_of_the_slab": "Mn, by 0.28 Å", "adatom's_Bader_charge_e": -0.04, "adatom's_Hirshfeld_moment_muB_along_the_top_layer's": -0.15, "change_in_the_work_function_eV": -0.03, "adatom's_rough_share_of_the_motion_along_the_path": 0.92, "atoms_around_the_adatom_A": "Cu 0.00 0.00 0.00; Cu 0.00 1.26 -1.89; Mn 0.00 -2.35 -0.08; Cu 1.23 -0.97 -2.01; Cu -1.24 -0.97 -2.01; Cu 2.50 1.14 -1.70; Cu -2.50 1.14 -1.70; Cu 2.50 -2.20 -0.31; Cu -2.50 -2.20 -0.31; Cu 1.27 3.29 -1.37; Cu -1.27 3.29 -1.37; Cu 0.00 0.04 -4.02; Cu 0.00 -3.17 -2.49"}}, "clean_surface": {"work_function_eV": {"PBEsol": 4.61, "r²SCAN+rVV10": 4.57, "RPBE": 4.3}, "largest_Hirshfeld_moment_of_an_atom_muB": {"PBEsol": 4.13, "r²SCAN+rVV10": 4.48, "RPBE": 4.3}}, "free_atom": {"moment_muB": {"PBEsol": 1.0, "r²SCAN+rVV10": 1.0, "RPBE": 1.0}}, "run_times": ["r²SCAN+rVV10 relaxation of a bulk metal in the DFT code (1 atoms): 8 s on 8 vCPUs (AMD EPYC).", "r²SCAN+rVV10 relaxation of a clean slab (96 atoms): 1,045 s on 16 vCPUs (AMD EPYC).", "PBEsol relaxation of a bulk metal in the DFT code (1 atoms): 7 s on 8 vCPUs (AMD EPYC).", "PBEsol relaxation of a clean slab, 2 runs (96 atoms): 144 to 625 s each on 16 vCPUs (AMD EPYC).", "search for sites and paths on the learned potential PET-OMat-S v1.0.0 (97 atoms): 450 s on 8 vCPUs (Intel Xeon).", "PBEsol single points that steer the search in the DFT code, 18 runs (97 atoms): 168 to 247 s each on 16 vCPUs (AMD EPYC).", "search for sites and paths on the learned potential PET-OMat-S v1.0.0, corrected to the DFT points so far, 5 runs (97 atoms): 279 to 570 s each on 8 vCPUs (AMD EPYC).", "PBEsol points that settle a minimum, and its search for lower states, in the DFT code, 5 runs (97 atoms): 388 to 666 s each on 16 vCPUs (AMD EPYC).", "PBEsol points that settle a saddle, and its search for lower states, in the DFT code, 9 runs (97 atoms): 476 to 1,527 s each on 16 vCPUs (AMD EPYC).", "PBEsol single point of a clean slab, with the search for lower states, in the DFT code (96 atoms): 608 s on 16 vCPUs (AMD EPYC).", "PBEsol states of a free atom in the DFT code (1 atoms): 11 s on 8 vCPUs (AMD EPYC).", "PBEsol single points for the adatom's vibrations in the DFT code, 6 runs (97 atoms): 552 to 648 s each on 16 vCPUs (AMD EPYC).", "r²SCAN+rVV10 single point of a clean slab, with the search for lower states, in the DFT code (96 atoms): 1,603 s on 16 vCPUs (AMD EPYC).", "r²SCAN+rVV10 states of a free atom in the DFT code (1 atoms): 30 s on 8 vCPUs (AMD EPYC).", "r²SCAN+rVV10 points that settle a minimum, and its search for lower states, in the DFT code, 3 runs (97 atoms): 516 to 961 s each on 32 vCPUs (AMD EPYC, Intel Xeon).", "r²SCAN+rVV10 points that settle a saddle, and its search for lower states, in the DFT code, 9 runs (97 atoms): 603 to 1,387 s each on 32 vCPUs (AMD EPYC, Intel Xeon).", "RPBE relaxation of a bulk metal in the DFT code (1 atoms): 6 s on 8 vCPUs (AMD EPYC).", "RPBE relaxation of a clean slab, 2 runs (96 atoms): 185 to 720 s each on 16 vCPUs (AMD EPYC).", "RPBE single point of a clean slab, with the search for lower states, in the DFT code (96 atoms): 1,199 s on 16 vCPUs (AMD EPYC).", "RPBE states of a free atom in the DFT code (1 atoms): 11 s on 8 vCPUs (AMD EPYC).", "RPBE points that settle a minimum, and its search for lower states, in the DFT code, 3 runs (97 atoms): 676 to 692 s each on 16 vCPUs (AMD EPYC).", "RPBE points that settle a saddle, and its search for lower states, in the DFT code, 9 runs (97 atoms): 705 to 1,026 s each on 16 vCPUs (AMD EPYC)."]}